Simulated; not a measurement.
{"formula": "CdZnTeSe", "space_group": "R3m", "property": "band gap under pressure", "method": {"name": "r²SCAN+rVV10, from cells of slightly less and more volume with the shape and atoms relaxed, at 0 K", "program": "dft", "known_error": "In our tests of r²SCAN on nine mostly stiff crystals without moments, the gap's dE/d ln V was on average 1.0 eV from the measured one and its dE/dP 7 meV per GPa, though a soft crystal's error per GPa can be many times that."}, "notes": ["The slopes leave out spin–orbit coupling, which can change them.", "The remaining notes are on the crystal's structure and ground state.", "Without spin–orbit coupling, a narrow gap in r²SCAN+rVV10 of a compound of Sb, Te, Hg or Tl can be too wide as well as too narrow.", "With spin–orbit coupling a gap in r²SCAN+rVV10 is usually too narrow, so it needn't be nearer the real one than the gap without."], "values": {"gap_slope_with_pressure_meV_per_GPa": 56.5, "gap_slope_with_log_volume_eV": -3.0, "least_direct_gap_slope_with_log_volume_eV": -3.0, "hydrostatic_bulk_modulus_GPa": 53.0}, "structure": {"cell": {"a": 4.308, "c": 21.078}, "sites": [["Cd", "3a", 0, 0, 0], ["Zn", "3a", 0, 0, 0.4918], ["Te", "3a", 0, 0, 0.8666], ["Se", "3a", 0, 0, 0.3761]], "relaxed_in": "r²SCAN+rVV10", "starting_structure": "a calculated one from the Alexandria database"}, "ground_state": {"method": "r²SCAN+rVV10", "program": "dft", "energy_above_hull_meV_per_atom": 32, "band_gap_eV": 1.18, "band_gap_with_spin_orbit_eV": 0.94, "magnetic_order": "none"}, "notes_on_the_results": {"notes": ["With 2% less and more volume (steps of 0.02 in ln V), and the shape and atoms relaxed, the pressure changes by +1.11 and −1.01 GPa, which is a bulk modulus of 53.0 GPa. Each 1% of volume changes a by 0.34% and c by 0.32%.", "The r²SCAN+rVV10 gap changes by +59 meV when squeezed and by −61 meV when stretched, so dE/d ln V is −3.00 eV and dE/dP is 56.5 meV per GPa.", "The gap stays direct, so the least direct gap has nearly the same slope."]}, "run_times": {"this_property": ["r²SCAN+rVV10 relaxation in a fixed cell, 5 runs (4 atoms, 392 k-points): from 12 s (1 step) to 27 s (4 steps) on 4 vCPUs (AMD EPYC), summing to 93 s.", "r²SCAN+rVV10 single point with band energies, 3 runs (4 atoms, 108 k-points, bands at 39 k-points): 8 to 9 s each on 4 vCPUs (AMD EPYC), summing to 26 s.", "Together these used 7.9 vCPU-minutes."]}}